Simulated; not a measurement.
{"formula": "Tl2AgCuF8", "space_group": "P-1", "property": "relaxed structure and formation energy", "method": {"name": "r²SCAN", "program": "our DFT code", "known_error": "On oxides and halides in our tests, it missed measured formation enthalpies by 0.07 eV per atom and volumes by 1% on average. Its competing phases and elements may have used any of our builds. Put on one zero, their energies agreed within 0.13 meV per atom in nine of ten, but about one magnetic run in fifty ended in another state."}, "notes": ["The values with spin–orbit coupling rest on a further run, with no atom moved and the spins started along c. All the others leave it out. In our tests on six compounds, our DFT code and VASP differed by 0.01 eV per atom on average in the coupling's effect on the formation energy.", "The hull is built from a list of measured and predicted phases of these elements, in the same method. Most of those were relaxed by a learned potential and then loosely by DFT, which in a few left the potential's cell as it was.", "In our tests the cohesive energies of 22 transition metals missed by 0.4 eV per atom on average, and a compound carries its elements' errors in proportion.", "Without spin–orbit coupling, which lowers free atoms of Tl, Pb, Bi and Po, the cohesive energy is too high.", "The states at the Fermi level are averaged over about 0.1 eV.", "A label such as F1 counts that element's sites, in the structure's order.", "The formation energy is relative to hcp Tl, fcc Ag, fcc Cu and F₂ molecules.", "Our list of phases has no other structure of this formula, so none was compared.", "Without a U, r²SCAN can turn an insulating oxide or halide with moments into a metal.", "r²SCAN can give a metal moments that are too large, or that the real one lacks, and can choose the wrong order."], "caution": "Some of these results are doubtful; see the notes after them.", "structure": {"cell": {"a": 4.192, "b": 5.426, "c": 7.575, "alpha": 87.64, "beta": 88.08, "gamma": 86.74}, "sites": [["Tl", "2i", 0.4325, 0.495, 0.2516], ["Ag", "1a", 0, 0, 0], ["Cu", "1b", 0, 0, 0.5], ["F", "2i", 0.0829, 0.3478, 0.7461], ["F", "2i", 0.1437, 0.147, 0.2872], ["F", "2i", 0.3542, 0.747, 0.4999], ["F", "2i", 0.438, 0.7341, 0.9885]], "relaxed_in": "r²SCAN", "before_relaxation": {"source": "a calculated one from the Alexandria database", "space_group": "P-1", "cell": {"a": 4.251, "b": 5.606, "c": 7.636, "alpha": 87.23, "beta": 88.18, "gamma": 86.66}, "sites": [["Tl", "2i", 0.4295, 0.4913, 0.2524], ["Ag", "1a", 0, 0, 0], ["Cu", "1b", 0, 0, 0.5], ["F", "2i", 0.0871, 0.3531, 0.7547], ["F", "2i", 0.1499, 0.148, 0.2859], ["F", "2i", 0.3487, 0.7382, 0.497], ["F", "2i", 0.4225, 0.7301, 0.9877]]}}, "values": {"formation_energy_eV_per_atom": -1.77, "energy_above_hull_meV_per_atom": 70, "cohesive_energy_eV_per_atom": 3.27, "band_gap_eV": 0.0, "states_at_fermi_level_per_eV_per_atom": 0.13, "unenhanced_sommerfeld_coefficient_mJ_per_K2_per_mol_of_atoms": 0.32, "density_g_per_cm3": 7.08, "volume_Å3_per_atom": 14.31, "magnetic_order": "antiferromagnetic", "kind_of_order_is_decided_in_this_method": false, "net_moment_μB_per_formula_unit": 0.0, "formation_energy_with_spin_orbit_eV_per_atom": -1.745, "band_gap_with_spin_orbit_eV": 0.0, "states_at_fermi_level_with_spin_orbit_per_eV_per_atom": 0.14, "dimensions_of_bonding": 3, "is_polar": false, "nearest_neighbours_Å": {"Cu–F": 1.87, "Tl–F": 2.25, "Ag–F": 2.27}, "neighbours": {"Tl": "7 F at 2.25 to 2.42 Å", "Ag": "8 F at 2.27 to 2.84 Å", "Cu": "6 F (2 at 1.87, 2 at 1.96 and 2 at 2.75 Å) [CuF₄ square; 2 more F at 3.10 Å]", "F1": "2 Tl at 2.25 and 2.28 Å (136° apart), 1 Ag at 2.67 Å and 1 Cu at 2.75 Å", "F2": "1 Cu at 1.87 Å, 1 Tl at 2.30 Å and 1 Ag at 2.45 Å", "F3": "1 Cu at 1.96 Å and 2 Tl at 2.37 and 2.42 Å", "F4": "2 Ag at 2.27 and 2.84 Å and 2 Tl at 2.28 and 2.33 Å"}, "shortest_distances_of_other_pairs_Å": {"Tl–Ag": 3.7, "Tl–Cu": 3.73, "Ag–Cu": 3.79, "Tl–Tl": 3.83}, "lowest_mixture_of_other_formulas": [{"formula": "Tl2F5", "space_group": "P6_3mc", "share_of_atoms": 0.389, "formation_energy_eV_per_atom": -2.025, "structure_is_by_analogy": true}, {"formula": "TlAg2F5", "space_group": "Pnma", "share_of_atoms": 0.333, "formation_energy_eV_per_atom": -1.617, "structure_is_from": "Alexandria"}, {"formula": "CuF2", "space_group": "P2_1/c", "share_of_atoms": 0.208, "formation_energy_eV_per_atom": -1.833, "structure_is_from": "the Materials Project"}, {"formula": "TlCuF3", "space_group": "I4/mcm", "share_of_atoms": 0.069, "formation_energy_eV_per_atom": -1.91, "structure_is_from": "our own calculations"}], "energy_above_that_mixture_meV_per_atom": 70}, "notes_on_the_results": {"notes": ["DFT reaches this structure both by itself and after a learned potential has taken the relaxation's first steps. No distortion of lower symmetry was looked for, except any that an order of spins or orbitals brings, so the crystal may be unstable against one.", "Through its 7 F, Tl shares edges with 2 Tl, 3 Ag and 1 Cu, and corners with 2 Tl, 1 Ag and 3 Cu. Through its 8 F, Ag shares edges with 6 Tl, 2 Ag and 2 Cu, and corners with 2 Tl. Through its 6 F, Cu shares edges with 2 Tl and 2 Ag, and corners with 6 Tl.", "The magnetic order is undecided, since the lowest states are too close to rank with confidence."]}, "run_times": {"relaxation_and_ground_state": ["The learned potential PET-MAD, first guess at the structure, which DFT may not use (12 atoms): 19 s on 4 vCPUs (AMD EPYC).", "Our DFT code, r²SCAN single point, 3 runs (12 atoms): from 22 s (48 k-points, spin-polarised) to 26 s (144 k-points, light settings) on 4 vCPUs (Intel Xeon), summing to 74 s.", "Our DFT code, r²SCAN single point, 19 runs (spin-polarised): from 9 s (12 atoms, 144 k-points, light settings) to 91 s (24 atoms, 280 k-points) on 16 vCPUs, summing to 7.9 min.", "Our DFT code, r²SCAN relaxation, 2 runs (12 atoms, spin-polarised): 18 s (84 k-points, 5 steps) and 41 s (224 k-points, 8 steps) on 16 vCPUs (Intel Xeon).", "Our DFT code, r²SCAN single point with band energies (24 atoms, 280 k-points, bands at 370 k-points, spin-polarised): 3.9 min on 16 vCPUs (Intel Xeon).", "Our DFT code, r²SCAN single point with density of states (24 atoms, 60 k-points, 480-point k-mesh for the density of states, spin-polarised): 59 s on 16 vCPUs (Intel Xeon).", "Our DFT code, r²SCAN+SOC single point with density of states (24 atoms, 60 k-points, 480-point k-mesh for the density of states): 5.0 min on 16 vCPUs (Intel Xeon).", "Together these used 5.1 vCPU-hours."]}}